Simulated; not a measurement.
{"formula": "CrFe14Si", "space_group": "Cmmm", "property": "magnetic ground state among collinear orders", "method": {"name": "r²SCAN", "program": "dft", "known_error": "On metals of V to Ni other than oxides and halides in our tests, it told rightly whether a magnet has a net moment or is an antiferromagnet in 82 of 96, made strong magnets' net moments 14% too large on average, and gave moments to 13 of 22 that have no magnetic order. Its competing phases and elements may have used any of our builds. Put on one zero, their energies agreed within 0.13 meV per atom in nine of ten, but about one magnetic run in fifty ended in another state."}, "notes": ["The moments are spins alone, and a site's is that within a sphere whose radius is about 0.4 of its atom's shortest bond.", "A label such as Fe1 counts that element's sites, in the structure's order.", "Moments that are too large can reverse the polarisation's sign, as they do in iron.", "r²SCAN puts the magnetic metals Cr, Fe and Co too low in energy beside many of their compounds, so one that has been made can seem unstable, most of all where that element is among its competing phases.", "In our tests r²SCAN made most magnetic metals' net moments too large, a few by over half. A weak moment can be several times too large, and even a large one may not be real."], "caution": "Some of these results are doubtful; see the notes after them.", "values": {"magnetic_order": "ferrimagnetic", "kind_of_order_is_decided_in_this_method": true, "net_moment_μB_per_formula_unit": 33.01, "magnetisation_T": 2.05, "site_moments_μB": {"Cr": -2.66, "Fe1": 2.81, "Fe2": 2.71, "Fe3": 2.54, "Fe4": 2.81, "Fe5": 2.72, "Fe6": 2.67, "Si": -0.1}, "spin_polarisation_at_fermi_level_percent": -38, "list_of_orders": [{"order": "the ground state's order (spins opposed in none of the Fe3–Fe5 pairs at 2.45 Å, none of the Fe5–Fe6 pairs at 2.46 Å, none of the Fe2–Fe6 pairs at 2.46 Å, none of the Fe1–Fe6 pairs at 2.47 Å, all of the Cr–Fe3 pairs at 2.48 Å and none of the Fe1–Fe4 pairs at 2.48 Å)", "energy_meV_per_magnetic_atom": 0}, {"order": "spins opposed in none of the Fe3–Fe5 pairs at 2.45 Å, none of the Fe5–Fe6 pairs at 2.46 Å, none of the Fe2–Fe6 pairs at 2.46 Å, none of the Fe1–Fe6 pairs at 2.47 Å, all of the Cr–Fe3 pairs at 2.48 Å and half of the Fe1–Fe4 pairs at 2.48 Å", "energy_meV_per_magnetic_atom": 90}, {"order": "spins opposed in all of the Fe3–Fe5 pairs at 2.45 Å, none of the Fe5–Fe6 pairs at 2.46 Å, none of the Fe2–Fe6 pairs at 2.46 Å, none of the Fe1–Fe6 pairs at 2.47 Å, none of the Cr–Fe3 pairs at 2.48 Å and none of the Fe1–Fe4 pairs at 2.48 Å", "energy_meV_per_magnetic_atom": 96}]}, "structure": {"cell": {"a": 5.877, "b": 7.997, "c": 7.985}, "sites": [["Cr", "2a", 0, 0, 0], ["Fe", "2c", 0.5, 0, 0.5], ["Fe", "2d", 0, 0, 0.5], ["Fe", "4e", 0.25, 0.25, 0], ["Fe", "4f", 0.25, 0.25, 0.5], ["Fe", "8n", 0, 0.2536, 0.2463], ["Fe", "8o", 0.2495, 0, 0.2523], ["Si", "2b", 0.5, 0, 0]], "relaxed_in": "r²SCAN", "starting_structure": "a calculated one from the Alexandria database"}, "ground_state": {"method": "r²SCAN", "program": "dft", "energy_above_hull_meV_per_atom": 38}, "notes_on_the_results": {"notes": ["By their coarse meshes of k-points, the list's energies can be several meV off.", "The polarisation is averaged over about 0.1 eV, and is negative since it favours the minority spin.", "Spins are parallel out to 2.47 Å, and opposed in all of the Cr–Fe3 pairs at 2.48 Å and in none of the Fe1–Fe4 pairs at 2.48 Å.", "This is the lowest state found from 88 collinear starts. The list's distances and energies, per Cr or Fe atom, are from rougher runs with fewer k-points, on the structure relaxed from parallel spins. Some spins of a parallel start turned over by themselves, so there is no relaxed parallel state to compare with. The list leaves out further states, from +98 up."]}}